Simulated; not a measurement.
{"formula": "CsLi2(OH)3", "space_group": "P2_1/m", "property": "infrared spectrum", "method": {"name": "r²SCAN, from the harmonic vibrations at Γ and the Born charges", "program": "dft", "known_error": "In our tests of r²SCAN on 200 measured infrared and Raman lines of 41 crystals, half of the frequencies were within 1.6% and nine in ten within 7%, soft ones worst, but no intensity was compared with a measurement."}, "notes": ["By symmetry, the optical modes are 17Ag + 10Bg, seen in Raman spectra alone; and 9Au + 15Bu, seen in infrared spectra alone.", "Only a few kinds of bond are examined in naming a mode's motion, so it may also stretch others.", "The lines are at their harmonic, transverse frequencies. Stability away from Γ wasn't calculated. Intensities are areas, averaged over directions and for a mole of the formula as it's written. A relative one has the largest as 100, and is null where symmetry forbids the line. Brackets give the direction of the field that is absorbed. Only the main shares of the kinetic energy are given.", "Harmonic stretches of bonds to H lie several per cent above the real ones.", "The remaining notes are on the crystal's structure and ground state.", "The gap in r²SCAN is typically 20 to 30% too narrow, by our tests."], "caution": "The crystal's structure or ground state is in some doubt; see the notes after the results.", "values": {"infrared_active_lines": 24, "strongest_line_cm-1": 423, "its_intensity_km_per_mol": 632, "total_intensity_km_per_mol": 3061, "highest_polar_longitudinal_frequency_cm-1": 3822, "lines": [{"frequency_cm-1": 55, "symmetry": "Ag", "relative_intensity": null, "raman_active": true, "kinetic_energy": "Cs 90%"}, {"frequency_cm-1": 61, "symmetry": "Bg", "relative_intensity": null, "raman_active": true, "kinetic_energy": "Cs 99%"}, {"frequency_cm-1": 62, "symmetry": "Ag", "relative_intensity": null, "raman_active": true, "kinetic_energy": "Cs 99%"}, {"frequency_cm-1": 99, "symmetry": "Bu (⊥ b)", "relative_intensity": 9, "raman_active": false, "kinetic_energy": "O 54%, Cs 32%", "motion": "shifts OH groups"}, {"frequency_cm-1": 104, "symmetry": "Bu (⊥ b)", "relative_intensity": 11, "raman_active": false, "kinetic_energy": "O 56%, Cs 32%", "motion": "shifts OH groups"}, {"frequency_cm-1": 112, "symmetry": "Au (∥ b)", "relative_intensity": 11, "raman_active": false, "kinetic_energy": "O 52%, Cs 32%, Li 15%"}, {"frequency_cm-1": 124, "symmetry": "Ag", "relative_intensity": null, "raman_active": true, "kinetic_energy": "O 82%", "motion": "shifts OH groups"}, {"frequency_cm-1": 151, "symmetry": "Bg", "relative_intensity": null, "raman_active": true, "kinetic_energy": "O 77%, Li 20%", "motion": "shifts OH groups"}, {"frequency_cm-1": 156, "symmetry": "Bu (⊥ b)", "relative_intensity": 12, "raman_active": false, "kinetic_energy": "O 95%", "motion": "shifts OH groups"}, {"frequency_cm-1": 186, "symmetry": "Ag", "relative_intensity": null, "raman_active": true, "kinetic_energy": "O 95%", "motion": "shifts OH groups"}, {"frequency_cm-1": 196, "symmetry": "Ag", "relative_intensity": null, "raman_active": true, "kinetic_energy": "O 79%", "motion": "shifts OH groups"}, {"frequency_cm-1": 197, "symmetry": "Bu (⊥ b)", "relative_intensity": 5, "raman_active": false, "kinetic_energy": "O 96%", "motion": "shifts OH groups"}, {"frequency_cm-1": 226, "symmetry": "Ag", "relative_intensity": null, "raman_active": true, "kinetic_energy": "O 93%", "motion": "shifts OH groups"}, {"frequency_cm-1": 238, "symmetry": "Au (∥ b)", "relative_intensity": 2, "raman_active": false, "kinetic_energy": "O 85%", "motion": "shifts OH groups"}, {"frequency_cm-1": 251, "symmetry": "Bg", "relative_intensity": null, "raman_active": true, "kinetic_energy": "O 92%", "motion": "shifts OH groups"}, {"frequency_cm-1": 263, "symmetry": "Ag", "relative_intensity": null, "raman_active": true, "kinetic_energy": "O 92%", "motion": "shifts OH groups"}, {"frequency_cm-1": 264, "symmetry": "Au (∥ b)", "relative_intensity": 0, "raman_active": false, "kinetic_energy": "O 84%", "motion": "shifts OH groups"}, {"frequency_cm-1": 301, "symmetry": "Ag", "relative_intensity": null, "raman_active": true, "kinetic_energy": "O 91%", "motion": "shifts OH groups"}, {"frequency_cm-1": 304, "symmetry": "Bg", "relative_intensity": null, "raman_active": true, "kinetic_energy": "O 58%, Li 38%", "motion": "shifts OH groups"}, {"frequency_cm-1": 305, "symmetry": "Bu (⊥ b)", "relative_intensity": 1, "raman_active": false, "kinetic_energy": "O 93%", "motion": "shifts OH groups"}, {"frequency_cm-1": 318, "symmetry": "Au (∥ b)", "relative_intensity": 13, "raman_active": false, "kinetic_energy": "Li 80%, O 15%"}, {"frequency_cm-1": 319, "symmetry": "Bg", "relative_intensity": null, "raman_active": true, "kinetic_energy": "Li 56%, O 40%"}, {"frequency_cm-1": 322, "symmetry": "Bu (⊥ b)", "relative_intensity": 3, "raman_active": false, "kinetic_energy": "O 95%", "motion": "shifts OH groups"}, {"frequency_cm-1": 367, "symmetry": "Ag", "relative_intensity": null, "raman_active": true, "kinetic_energy": "Li 63%, H 20%, O 16%"}, {"frequency_cm-1": 377, "symmetry": "Au (∥ b)", "relative_intensity": 3, "raman_active": false, "kinetic_energy": "Li 84%, O 15%"}, {"frequency_cm-1": 423, "symmetry": "Bu (⊥ b)", "relative_intensity": 100, "raman_active": false, "kinetic_energy": "Li 67%, O 20%"}, {"frequency_cm-1": 443, "symmetry": "Bg", "relative_intensity": null, "raman_active": true, "kinetic_energy": "Li 83%, O 16%"}, {"frequency_cm-1": 448, "symmetry": "Au (∥ b)", "relative_intensity": 80, "raman_active": false, "kinetic_energy": "Li 65%, O 19%, H 16%"}, {"frequency_cm-1": 455, "symmetry": "Bg", "relative_intensity": null, "raman_active": true, "kinetic_energy": "Li 90%"}, {"frequency_cm-1": 477, "symmetry": "Bu (⊥ b)", "relative_intensity": 29, "raman_active": false, "kinetic_energy": "Li 58%, H 31%"}, {"frequency_cm-1": 506, "symmetry": "Au (∥ b)", "relative_intensity": 3, "raman_active": false, "kinetic_energy": "H 81%, Li 18%", "motion": "turns OH groups"}, {"frequency_cm-1": 521, "symmetry": "Ag", "relative_intensity": null, "raman_active": true, "kinetic_energy": "Li 69%, H 28%"}, {"frequency_cm-1": 533, "symmetry": "Bu (⊥ b)", "relative_intensity": 57, "raman_active": false, "kinetic_energy": "H 57%, Li 35%"}, {"frequency_cm-1": 535, "symmetry": "Ag", "relative_intensity": null, "raman_active": true, "kinetic_energy": "Li 84%"}, {"frequency_cm-1": 587, "symmetry": "Bu (⊥ b)", "relative_intensity": 6, "raman_active": false, "kinetic_energy": "Li 95%"}, {"frequency_cm-1": 594, "symmetry": "Bg", "relative_intensity": null, "raman_active": true, "kinetic_energy": "H 91%", "motion": "turns OH groups"}, {"frequency_cm-1": 595, "symmetry": "Ag", "relative_intensity": null, "raman_active": true, "kinetic_energy": "H 50%, Li 43%"}, {"frequency_cm-1": 673, "symmetry": "Ag", "relative_intensity": null, "raman_active": true, "kinetic_energy": "H 95%", "motion": "turns OH groups"}, {"frequency_cm-1": 674, "symmetry": "Bu (⊥ b)", "relative_intensity": 12, "raman_active": false, "kinetic_energy": "H 97%", "motion": "turns OH groups"}, {"frequency_cm-1": 676, "symmetry": "Au (∥ b)", "relative_intensity": 29, "raman_active": false, "kinetic_energy": "H 90%", "motion": "turns OH groups"}, {"frequency_cm-1": 677, "symmetry": "Bg", "relative_intensity": null, "raman_active": true, "kinetic_energy": "H 97%", "motion": "turns OH groups"}, {"frequency_cm-1": 808, "symmetry": "Au (∥ b)", "relative_intensity": 39, "raman_active": false, "kinetic_energy": "H 98%", "motion": "turns OH groups"}, {"frequency_cm-1": 825, "symmetry": "Ag", "relative_intensity": null, "raman_active": true, "kinetic_energy": "H 96%", "motion": "turns OH groups"}, {"frequency_cm-1": 832, "symmetry": "Bg", "relative_intensity": null, "raman_active": true, "kinetic_energy": "H 97%", "motion": "turns OH groups"}, {"frequency_cm-1": 841, "symmetry": "Bu (⊥ b)", "relative_intensity": 11, "raman_active": false, "kinetic_energy": "H 98%", "motion": "turns OH groups"}, {"frequency_cm-1": 3677, "symmetry": "Ag", "relative_intensity": null, "raman_active": true, "kinetic_energy": "H 94%", "motion": "stretches O–H"}, {"frequency_cm-1": 3680, "symmetry": "Bu (⊥ b)", "relative_intensity": 39, "raman_active": false, "kinetic_energy": "H 94%", "motion": "stretches O–H"}, {"frequency_cm-1": 3798, "symmetry": "Ag", "relative_intensity": null, "raman_active": true, "kinetic_energy": "H 94%", "motion": "stretches O–H"}, {"frequency_cm-1": 3799, "symmetry": "Bu (⊥ b)", "relative_intensity": 5, "raman_active": false, "kinetic_energy": "H 94%", "motion": "stretches O–H"}, {"frequency_cm-1": 3820, "symmetry": "Ag", "relative_intensity": null, "raman_active": true, "kinetic_energy": "H 94%", "motion": "stretches O–H"}, {"frequency_cm-1": 3821, "symmetry": "Bu (⊥ b)", "relative_intensity": 5, "raman_active": false, "kinetic_energy": "H 94%", "motion": "stretches O–H"}]}, "structure": {"cell": {"a": 6.353, "b": 5.291, "c": 6.32, "beta": 106.17}, "sites": [["Cs", "2e", 0.2253, 0.25, 0.3436], ["Li", "4f", 0.3155, 0.5036, 0.8497], ["O", "2e", 0.0906, 0.25, 0.8163], ["O", "2e", 0.5705, 0.25, 0.9022], ["O", "2e", 0.712, 0.25, 0.3818], ["H", "2e", -0.0314, 0.25, 0.878], ["H", "2e", 0.6157, 0.25, 0.7692], ["H", "2e", 0.8409, 0.25, 0.5067]], "relaxed_in": "r²SCAN", "starting_structure": "a measured one from the Crystallography Open Database"}, "ground_state": {"method": "r²SCAN", "program": "dft", "energy_above_hull_meV_per_atom": 0, "magnetic_order": "none"}, "notes_on_the_results": {"notes": ["The Born charges, as means over directions and each element's atoms, are 1.29 for Cs, 1.01 for Li, −1.42 for O and 0.32 for H.", "The remaining notes are on the crystal's structure and ground state.", "Learned potentials relaxed some other structures of this formula and put them higher, and DFT didn't calculate them, so one may still be lower."]}, "run_times": {"this_property": ["r²SCAN DFPT Γ-point phonons, permittivity and Born charges with their ground state (18 atoms, 54 k-points, further k-points of its own for the field's response): 21 s on 16 vCPUs (AMD EPYC)."]}}